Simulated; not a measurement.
{"formula": "GaTe", "space_group": "P6_3/mmc", "property": "surface energy and band edges", "of": {"face": "(0 0 0 1)", "termination": "Te, with Ga at 1.26 Å beneath it as cut"}, "method": {"name": "r²SCAN+rVV10 on a slab, with HSE06 for the band edges that are marked so", "program": "dft", "known_error": "In our tests on ten faces, ionisation energies were on average 0.4 eV off in HSE06 and 0.8 in r²SCAN, and up to 1.1 and 1.7 too low (MgO), and seven faces' affinities 0.3 and 0.4 eV off on average, and up to 0.9 and 1.2; the surface energy is untested."}, "notes": ["Layers, chains or molecules can stay where the learned potential left them, with forces under the limit, so the outer atoms' moves are unsure.", "The cut breaks no bond between nearest neighbours.", "The slab is bare and stoichiometric. A learned potential (PET-OMat) chose its cut and starting positions, from which r²SCAN+rVV10 relaxed it, with its middle held. A reconstruction may have been missed.", "The values leave out spin–orbit coupling.", "The remaining notes are on the crystal's structure and ground state.", "Without spin–orbit coupling, a narrow gap in r²SCAN+rVV10 of a compound of Sb, Te, Hg or Tl can be too wide as well as too narrow."], "values": {"surface_energy_J_per_m2": 0.12, "cleavage_energy_meV_per_A2": 15.0, "ionisation_energy_eV": 4.67, "electron_affinity_eV": 4.17, "ionisation_energy_hse06_eV": 4.85, "electron_affinity_hse06_eV": 3.96, "gap_at_face_eV": 0.5, "tensile_surface_stress_averaged_over_directions_N_per_m": 0.0, "outer_atoms_move_out_from_slab_middle_A": {"Te": 0.0}}, "measured": ["Measured on GaTe (C2/m): ionisation energy 4.95 eV."], "structure": {"cell": {"a": 4.068, "c": 16.987}, "sites": [["Ga", "4f", "1/3", "2/3", 0.1786], ["Te", "4f", "1/3", "2/3", 0.6044]], "relaxed_in": "r²SCAN+rVV10", "starting_structure": "a calculated one from the Materials Project", "slab": {"atoms": 16, "thickness_A": 34.0, "surface_cell": {"a": 4.07, "b": 4.07, "gamma": 120.0}}}, "ground_state": {"method": "r²SCAN+rVV10", "program": "dft", "energy_above_hull_meV_per_atom": 0, "magnetic_order": "none"}, "run_times": {"this_property": ["The learned potential PET-OMat, screening and relaxations of candidate slabs (at most 128 atoms, 14 faces): 3.9 min on 16 vCPUs (AMD EPYC).", "r²SCAN+rVV10 relaxation in a fixed cell (8 atoms, 36 k-points, cell with vacuum, 2 steps): 21 s on 4 vCPUs (AMD EPYC).", "r²SCAN+rVV10 relaxation in a fixed cell (16 atoms, 36 k-points, cell with vacuum, 2 steps): 37 s on 16 vCPUs (AMD EPYC).", "r²SCAN+rVV10 single point, 4 runs: from 7 s (8 atoms, 16 k-points, cell with vacuum) to 22 s (16 atoms, 49 k-points, cell with vacuum) on 4 vCPUs (AMD EPYC), summing to 55 s.", "r²SCAN+rVV10 single point with band energies (16 atoms, 49 k-points, bands at 16 k-points, cell with vacuum): 15 s on 16 vCPUs (AMD EPYC).", "r²SCAN+rVV10 single point with band energies (8 atoms, 98 k-points, bands at 1 k-point): 10 s on 4 vCPUs (AMD EPYC).", "HSE06 single point with band energies (8 atoms, 98 k-points, bands at 1 k-point): 55 s on 16 vCPUs (Intel Xeon).", "HSE06 single point (8 atoms, 16 k-points, cell with vacuum): 25 s on 16 vCPUs (AMD EPYC).", "Together these used 1.7 vCPU-hours."]}}